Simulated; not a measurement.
{"formula": "SrNi3Cu9", "space_group": "C2/m", "property": "relaxed structure and formation energy", "method": {"name": "r²SCAN", "program": "dft", "known_error": "On alloys and other crystals with few anions or none in our tests, it missed measured formation enthalpies by 0.05 eV per atom and volumes by 1.5% on average. Its competing phases and elements may have used any of our builds. Put on one zero, their energies agreed within 0.13 meV per atom in nine of ten, but about one magnetic run in fifty ended in another state."}, "notes": ["A learned potential took the relaxation's first steps, and DFT finished it. No distortion of lower symmetry was looked for, except any that an order of spins or orbitals brings, so the crystal may be unstable against one.", "The hull is built from a list of measured and predicted phases of these elements, in the same method. Most of those were relaxed by a learned potential and then loosely by DFT, which in a few left the potential's cell as it was.", "In our tests the cohesive energies of 22 transition metals missed by 0.4 eV per atom on average, and a compound carries its elements' errors in proportion.", "The states at the Fermi level are averaged over about 0.1 eV.", "A label such as Ni1 counts that element's sites, in the structure's order.", "The formation energy is relative to fcc Sr (ferromagnetic in r²SCAN, unlike the real metal; the moments lower that metal by about 8 meV per Sr atom), ferromagnetic fcc Ni and fcc Cu.", "Our list of phases has no other structure of this formula, so none was compared."], "values": {"formation_energy_eV_per_atom": 0.011, "energy_above_hull_meV_per_atom": 53, "cohesive_energy_eV_per_atom": 3.9, "band_gap_eV": 0.0, "states_at_fermi_level_per_eV_per_atom": 0.42, "unenhanced_sommerfeld_coefficient_mJ_per_K2_per_mol_of_atoms": 0.98, "density_g_per_cm3": 8.2, "volume_Å3_per_atom": 13.02, "magnetic_order": "none", "dimensions_of_bonding": 3, "is_polar": false, "nearest_neighbours_Å": {"Ni–Cu": 2.38, "Ni–Ni": 2.38, "Cu–Cu": 2.42, "Sr–Cu": 3.0}, "neighbours": {"Sr": "14 Cu at 3.00 to 3.21 Å and 6 Ni (2 at 3.18 and 4 at 3.23 Å)", "Ni1": "10 Cu (2 at 2.38, 4 at 2.44 and 4 at 2.57 Å) and 2 Sr at 3.18 Å [icosahedron]", "Ni2": "2 Ni at 2.38 Å, 8 Cu at 2.41 to 2.57 Å and 2 Sr at 3.23 Å [icosahedron]", "Cu1": "2 Ni at 2.38 Å, 8 Cu (4 at 2.42 and 4 at 2.63 Å) and 2 Sr at 3.21 Å [icosahedron]", "Cu2": "3 Ni (1 at 2.41, 1 at 2.42 and 1 at 2.44 Å), 7 Cu at 2.42 to 2.86 Å and 2 Sr at 3.09 and 3.12 Å [distorted icosahedron]", "Cu3": "10 Cu at 2.45 to 3.04 Å, 3 Ni (1 at 2.55 and 2 at 2.57 Å) and 1 Sr at 3.00 Å"}, "lowest_mixture_of_other_formulas": [{"formula": "SrNiCu12", "space_group": "Fm-3c", "share_of_atoms": 0.808, "formation_energy_eV_per_atom": -0.049, "structure_is_by_analogy": true}, {"formula": "Ni", "share_of_atoms": 0.144}, {"formula": "Sr2Ni3", "space_group": "P-3m1", "share_of_atoms": 0.048, "formation_energy_eV_per_atom": -0.048, "structure_is_from": "OQMD"}], "energy_above_that_mixture_meV_per_atom": 53}, "structure": {"cell": {"a": 4.759, "b": 12.002, "c": 6.354, "beta": 111.13}, "sites": [["Sr", "2a", 0, 0, 0], ["Ni", "2c", 0, 0, 0.5], ["Ni", "4e", 0.25, 0.25, 0], ["Cu", "2d", 0, 0.5, 0.5], ["Cu", "8j", 0.1175, 0.3808, 0.2358], ["Cu", "8j", 0.1671, 0.1784, 0.3536]], "relaxed_in": "r²SCAN", "before_relaxation": {"source": "a calculated one from the Alexandria database", "space_group": "C2/m", "cell": {"a": 4.852, "b": 12.108, "c": 6.422, "beta": 111.5}, "sites": [["Sr", "2a", 0, 0, 0], ["Ni", "2c", 0, 0, 0.5], ["Ni", "4e", 0.25, 0.25, 0], ["Cu", "2d", 0, 0.5, 0.5], ["Cu", "8j", 0.1166, 0.3824, 0.2325], ["Cu", "8j", 0.1669, 0.178, 0.3524]]}}, "notes_on_the_results": {"notes": ["The relaxed crystal is itself among the listed phases, one from Alexandria.", "No lower state came from starting with parallel or opposed spins. The first, coarse run had moments, which died in the relaxation."]}, "run_times": {"relaxation_and_ground_state": ["The learned potential PET-OMat, first guess at the structure, which DFT may not use (13 atoms): 10 s on 4 vCPUs (Intel Xeon).", "r²SCAN single point, 5 runs (13 atoms): from 24 s (240 k-points, light settings) to 26 s (270 k-points, light settings) on 4 vCPUs (AMD EPYC), summing to 2.0 min.", "r²SCAN single point, 9 runs: from 13 s (13 atoms, 240 k-points, spin-polarised, light settings) to 2.0 min (26 atoms, 120 k-points, spin-polarised, light settings) on 16 vCPUs (AMD EPYC), summing to 5.6 min.", "r²SCAN relaxation, 3 runs (13 atoms): from 33 s (240 k-points, spin-polarised, 6 steps) to 37 s (240 k-points, spin-polarised, 4 steps) on 16 vCPUs (AMD EPYC), summing to 1.8 min.", "r²SCAN single point with band energies (13 atoms, 324 k-points, bands at 414 k-points): 39 s on 16 vCPUs (AMD EPYC).", "Together these used 2.3 vCPU-hours."]}}